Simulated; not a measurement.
{"formula": "CaV2O4", "space_group": "P2_1/c", "property": "electric field gradients and quadrupole couplings", "method": {"name": "r²SCAN+U (U = 1 eV on V)", "program": "dft", "known_error": "In our tests on 74 crystals, none a known magnet or with a U, 83 quadrupole couplings lay typically 10% from the measured ones, but small ones can be far off, and in four salts with nearly degenerate d orbitals Fe's Mössbauer splittings were mostly 1.6 to 3 times too large."}, "notes": ["The gradients are for atoms at rest. Vzz is the tensor's principal value of largest size. A coupling is the size of eQVzz/h, for the isotope's tabulated quadrupole moment Q (Stone, IAEA, INDC(NDS)-0833, 2021). A site's number counts its element's sites in the structure's order.", "The gradients are those of the magnetic state, whose order, uneven filling of the orbitals or slight distortion can give a site a gradient or an asymmetry that the structure's symmetry forbids. Where it makes a site's atoms differ, the largest is given. An NQR line leaves out the hyperfine field of that order, which would split it.", "The remaining notes are on the crystal's structure and ground state.", "In our tests on oxides, the gap in r²SCAN with a U missed measured ones by 0.5 eV on average, and was about as often too wide as too narrow.", "r²SCAN+U can choose the wrong magnetic order, or give one to a crystal that really has none.", "With a U, an order of the d orbitals can distort a crystal far more than it really does."], "caution": "The crystal's structure or ground state is in some doubt; see the notes after the results.", "structure": {"cell": {"a": 3.021, "b": 10.671, "c": 9.198, "beta": 90.84}, "sites": [["Ca", "4e", 0.2404, 0.154, 0.244], ["V", "4e", 0.2499, 0.1118, 0.5664], ["V", "4e", 0.2563, 0.6048, 0.581], ["O", "4e", 0.2225, 0.2188, 0.9782], ["O", "4e", 0.2484, 0.5725, 0.0819], ["O", "4e", 0.2583, 0.5253, 0.3835], ["O", "4e", 0.271, 0.6632, 0.7907]], "relaxed_in": "r²SCAN+U (U = 1 eV on V)", "starting_structure": "a measured one from the Crystallography Open Database"}, "values": {"sites": {"Ca": {"Vzz_1e21_V_per_m2": -1.3, "asymmetry": 0.71, "isotope": "43Ca", "quadrupole_coupling_size_MHz": 1.28, "highest_NQR_line_MHz": 0.26}, "V1": {"Vzz_1e21_V_per_m2": -6.37, "asymmetry": 0.67, "Vzz_axis": "at 81° to its shortest bond (to O)", "isotope": "51V", "quadrupole_coupling_size_MHz": 8.01, "highest_NQR_line_MHz": 1.63}, "V2": {"Vzz_1e21_V_per_m2": -7.61, "asymmetry": 0.05, "Vzz_axis": "towards a neighbouring O", "isotope": "51V", "quadrupole_coupling_size_MHz": 9.56, "highest_NQR_line_MHz": 2.05}, "O1": {"Vzz_1e21_V_per_m2": 1.55, "asymmetry": 0.45, "isotope": "17O", "quadrupole_coupling_size_MHz": 0.957, "highest_NQR_line_MHz": 0.277}, "O2": {"Vzz_1e21_V_per_m2": 1.24, "asymmetry": 0.5, "isotope": "17O", "quadrupole_coupling_size_MHz": 0.764, "highest_NQR_line_MHz": 0.22}, "O3": {"Vzz_1e21_V_per_m2": -1.36, "asymmetry": 0.58, "isotope": "17O", "quadrupole_coupling_size_MHz": 0.843, "highest_NQR_line_MHz": 0.239}, "O4": {"Vzz_1e21_V_per_m2": 1.07, "asymmetry": 0.7, "isotope": "17O", "quadrupole_coupling_size_MHz": 0.665, "highest_NQR_line_MHz": 0.185}}}, "ground_state": {"method": "r²SCAN+U", "program": "dft", "energy_above_hull_meV_per_atom": 0, "magnetic_order": "antiferromagnetic"}, "notes_on_the_results": {"notes": ["By Löwdin's projections, V1's d orbitals hold 3.29 electrons, and dxy + dx²−y² − (dxz + dyz)/2 − dz² is −0.60, with z along the axis of Vzz; V2's d orbitals hold 3.30 electrons, and dxy + dx²−y² − (dxz + dyz)/2 − dz² is −0.67, with z along the axis of Vzz. These counts move charge from anions to cations, so they compare only between sites with like neighbours, and to about 0.03 electron. A positive imbalance makes Vzz more positive, but uneven p orbitals, which aren't counted, often outweigh it.", "The remaining notes are on the crystal's structure and ground state.", "The crystal's relaxation began in space group Pnma with 28 atoms in the primitive cell, and didn't keep that symmetry.", "Only estimates put some other structures of this formula higher, so one may still be lower. They rest partly on stored DFT results in the DFT code's r²SCAN+U, and partly on structures that a learned potential relaxed, and DFT didn't.", "The electrons with a U may settle in several states, and this is the lowest that a search found in this cell."]}, "run_times": {"this_property": ["r²SCAN+U single point with electric field gradients (56 atoms, 72 k-points, spin-polarised): 95 s on 16 vCPUs (AMD EPYC).", "r²SCAN+U single point (56 atoms, 72 k-points, spin-polarised): 2.1 min on 16 vCPUs (AMD EPYC).", "Together these used 59 vCPU-minutes."]}}